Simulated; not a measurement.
{"formula": "TbCu(SO4)(OH)3", "space_group": "Pnma", "property": "phonon spectrum", "method": {"name": "harmonic phonons by finite displacements in r²SCAN", "program": "Our DFT code for the forces and phonopy 4.13 for the interpolation, with our own scripts for the force constants and sums", "known_error": "In our tests of r²SCAN on magnetic insulators, mostly with a U, the highest optical frequency at Γ, without any longitudinal shift, was typically 1% from the measured one and at worst 35% (17 crystals), and the entropy, which lacks the spins' part, up to 22% too low (4)."}, "notes": ["The force constants are from frozen waves at 8 distinct wavevectors, on a superlattice that is at least 12 Å across.", "The LO–TO splitting is from Born charges and ε∞ found by perturbation theory in our DFT code with PBEsol+U, on the crystal as relaxed in PBEsol+U, with a U of 7 eV on Cu, so the longitudinal modes and the highest frequency are less sure than the rest.", "The sums over the modes are given whether or not the crystal survives to each temperature, and leave out anharmonicity, thermal expansion and the spins' part.", "The sums also lack the part of the 4f electrons that are held in the core.", "An instability between the calculated wavevectors could be missed, as could a weak one to a uniform strain.", "The Debye temperature is that of a Debye spectrum with the same mean frequency, and can lie far from the usual one, which rests on the sound waves.", "The dispersion's lines are in the reciprocal axes of the conventional cell, and run from Γ up to the wave that doubles the primitive cell. A point with * is interpolated, which is least sure for the lowest branches, and can make a real mode imaginary. At ζ = 0 the longitudinal modes have their shift for that direction. Only the lowest and the highest modes are listed, and … stands for the rest.", "Wavevectors q are in the reciprocal axes of the conventional cell.", "Our tests of these vibrations against measurement had no crystal with a partly filled 4f shell in the core.", "The remaining notes are on the crystal's structure and ground state.", "Tb is calculated as trivalent, with its 4f electrons held in the core, so their moment and levels are left out. Its PAW file is pslibrary's, regenerated with an added f projector that was set by agreement with VASP.", "Tb's filled 4f level can really lie above the anions' bands, and narrow the gap greatly.", "r²SCAN can choose the wrong magnetic order, or give one to a crystal that really has none."], "caution": "The crystal's structure or ground state is in some doubt; see the notes after the results.", "structure": {"cell": {"a": 14.09, "b": 6.174, "c": 6.322}, "sites": [["Tb", "4c", 0.081, 0.25, 0.4356], ["Cu", "4a", 0, 0, 0], ["H", "4c", 0.1325, 0.25, -0.0414], ["H", "8d", 0.1012, 0.5719, 0.719], ["S", "4c", 0.3064, 0.25, 0.7312], ["O", "4c", 0.0801, 0.25, 0.0591], ["O", "4c", 0.2021, 0.25, 0.6988], ["O", "4c", 0.3575, 0.25, 0.5284], ["O", "8d", 0.0383, 0.512, 0.6999], ["O", "8d", 0.169, 0.5556, 0.3569]], "relaxed_in": "r²SCAN", "starting_structure": "a measured one from the Crystallography Open Database"}, "values": {"has_imaginary_modes": false, "highest_frequency_cm-1": 3737, "optical_frequencies_at_gamma_cm-1": [29, 50, 53, 71, 73, 82, 88, 90, 90, 93, 95, 99, 106, 109, 112, 115, 121, 127, 128, 129, 132, 132, 137, 141, 143, 144, 147, 147, 149, 154, 165, 178, 178, 186, 187, 193, 197, 197, 199, 201, 203, 207, 220, 225, 230, 231, 232, 265, 268, 304, 305, 329, 329, 334, 335, 337, 342, 343, 343, 357, 359, 373, 373, 385, 388, 403, 407, 424, 433, 433, 437, 438, 438, 440, 445, 445, 447, 456, 457, 481, 490, 490, 493, 494, 494, 494, 501, 505, 507, 599, 600, 601, 601, 601, 602, 603, 603, 611, 614, 614, 615, 616, 616, 618, 623, 786, 792, 794, 795, 795, 795, 812, 813, 862, 864, 872, 875, 879, 886, 890, 897, 948, 949, 960, 961, 1024, 1024, 1029, 1030, 1090, 1090, 1092, 1094, 1106, 1109, 1136, 1150, 1151, 1160, 1162, 1216, 3547, 3550, 3552, 3562, 3720, 3720, 3721, 3721, 3732, 3736, 3736, 3737], "frequencies_at_zone_boundary_cm-1": {"q = (1/2, 0, 0)": [28, 28, 34, 34, 55, 55, 59, 59, 78, 78, 91, 91, 96, 96, 99, 99, 116, 116, 120, 120, 123, 123, 132, 132, 134, 134, 143, 143, 144, 144, 150, 150, 169, 169, 178, 178, 191, 191, 194, 194, 201, 201, 201, 201, 213, 213, 231, 231, 241, 241, 267, 267, 304, 304, 329, 329, 334, 334, 342, 342, 343, 343, 358, 358, 373, 373, 386, 386, 406, 406, 426, 426, 438, 438, 440, 440, 442, 442, 445, 445, 456, 456, 489, 489, 494, 494, 494, 494, 501, 501, 506, 506, 600, 600, 600, 600, 603, 603, 604, 604, 612, 612, 615, 615, 616, 616, 622, 622, 788, 788, 795, 795, 799, 799, 813, 813, 863, 863, 874, 874, 884, 884, 895, 895, 949, 949, 961, 961, 1024, 1024, 1029, 1029, 1090, 1090, 1093, 1093, 1108, 1108, 1150, 1150, 1161, 1161, 1216, 1216, 3551, 3551, 3561, 3561, 3720, 3720, 3721, 3721, 3736, 3736, 3737, 3737], "q = (0, 0, 1/2)": [50, 50, 60, 60, 62, 62, 73, 73, 76, 76, 83, 83, 94, 94, 110, 110, 113, 113, 119, 119, 128, 128, 133, 133, 135, 135, 143, 143, 145, 145, 145, 145, 154, 154, 172, 172, 178, 178, 196, 196, 197, 197, 202, 202, 209, 209, 212, 212, 245, 245, 276, 276, 305, 305, 308, 308, 328, 328, 341, 341, 352, 352, 367, 367, 372, 372, 390, 390, 406, 406, 434, 434, 435, 435, 437, 437, 438, 438, 451, 451, 482, 482, 482, 482, 486, 486, 495, 495, 498, 498, 514, 514, 599, 599, 600, 600, 601, 601, 603, 603, 613, 613, 615, 615, 622, 622, 625, 625, 794, 794, 800, 800, 805, 805, 810, 810, 872, 872, 883, 883, 901, 901, 903, 903, 948, 948, 961, 961, 1027, 1027, 1027, 1027, 1099, 1099, 1101, 1101, 1117, 1117, 1120, 1120, 1170, 1170, 1171, 1171, 3551, 3551, 3557, 3557, 3720, 3720, 3721, 3721, 3733, 3733, 3734, 3734], "q = (1/2, 0, 1/2)": [51, 51, 56, 56, 62, 62, 73, 73, 78, 78, 83, 83, 100, 100, 104, 104, 111, 111, 121, 121, 130, 130, 132, 132, 136, 136, 144, 144, 145, 145, 146, 146, 153, 153, 172, 172, 178, 178, 197, 197, 199, 199, 201, 201, 203, 203, 217, 217, 245, 245, 276, 276, 305, 305, 308, 308, 327, 327, 341, 341, 352, 352, 367, 367, 373, 373, 390, 390, 406, 406, 435, 435, 436, 436, 436, 436, 437, 437, 452, 452, 482, 482, 482, 482, 486, 486, 495, 495, 498, 498, 514, 514, 599, 599, 601, 601, 601, 601, 603, 603, 614, 614, 615, 615, 622, 622, 624, 624, 794, 794, 800, 800, 805, 805, 810, 810, 873, 873, 883, 883, 901, 901, 902, 902, 948, 948, 960, 960, 1027, 1027, 1027, 1027, 1099, 1099, 1101, 1101, 1116, 1116, 1120, 1120, 1171, 1171, 1171, 1171, 3551, 3551, 3557, 3557, 3720, 3720, 3721, 3721, 3733, 3733, 3734, 3734], "q = (0, 1/2, 0)": [55, 55, 68, 68, 73, 73, 75, 75, 81, 81, 86, 86, 99, 99, 102, 102, 117, 117, 119, 119, 121, 121, 131, 131, 136, 136, 140, 140, 150, 150, 154, 154, 155, 155, 158, 158, 189, 189, 193, 193, 199, 199, 204, 204, 213, 213, 217, 217, 260, 260, 261, 261, 314, 314, 315, 315, 340, 340, 341, 341, 367, 367, 368, 368, 378, 378, 378, 378, 413, 413, 414, 414, 434, 434, 438, 438, 440, 440, 445, 445, 467, 467, 469, 469, 476, 476, 479, 479, 512, 512, 513, 513, 597, 597, 598, 598, 608, 608, 608, 608, 612, 612, 613, 613, 646, 646, 648, 648, 776, 776, 780, 780, 808, 808, 810, 810, 865, 865, 867, 867, 880, 880, 881, 881, 959, 959, 960, 960, 1026, 1026, 1026, 1026, 1093, 1093, 1094, 1094, 1148, 1148, 1149, 1149, 1168, 1168, 1170, 1170, 3549, 3549, 3552, 3552, 3722, 3722, 3722, 3722, 3733, 3733, 3734, 3734], "q = (1/2, 1/2, 0)": [58, 58, 58, 58, 77, 77, 77, 77, 85, 85, 85, 85, 100, 100, 100, 100, 119, 119, 119, 119, 123, 123, 123, 123, 140, 140, 140, 140, 152, 152, 152, 152, 157, 157, 157, 157, 191, 191, 191, 191, 201, 201, 201, 201, 215, 215, 215, 215, 260, 260, 260, 260, 315, 315, 315, 315, 340, 340, 340, 340, 367, 367, 367, 367, 378, 378, 378, 378, 414, 414, 414, 414, 436, 436, 436, 436, 443, 443, 443, 443, 468, 468, 468, 468, 478, 478, 478, 478, 513, 513, 513, 513, 597, 597, 597, 597, 608, 608, 608, 608, 613, 613, 613, 613, 647, 647, 647, 647, 778, 778, 778, 778, 809, 809, 809, 809, 866, 866, 866, 866, 880, 880, 880, 880, 959, 959, 959, 959, 1026, 1026, 1026, 1026, 1094, 1094, 1094, 1094, 1148, 1148, 1148, 1148, 1169, 1169, 1169, 1169, 3550, 3550, 3550, 3550, 3722, 3722, 3722, 3722, 3733, 3733, 3733, 3733], "q = (0, 1/2, 1/2)": [74, 74, 76, 76, 80, 80, 81, 81, 87, 87, 95, 95, 96, 96, 106, 106, 112, 112, 121, 121, 125, 125, 129, 129, 138, 138, 140, 140, 144, 144, 148, 148, 155, 155, 162, 162, 175, 175, 184, 184, 197, 197, 200, 200, 209, 209, 209, 209, 271, 271, 273, 273, 310, 310, 310, 310, 329, 329, 330, 330, 362, 362, 362, 362, 375, 375, 382, 382, 417, 417, 418, 418, 436, 436, 439, 439, 447, 447, 448, 448, 462, 462, 463, 463, 492, 492, 493, 493, 510, 510, 512, 512, 594, 594, 596, 596, 610, 610, 611, 611, 613, 613, 614, 614, 644, 644, 645, 645, 780, 780, 780, 780, 806, 806, 807, 807, 872, 872, 878, 878, 887, 887, 889, 889, 964, 964, 966, 966, 1027, 1027, 1027, 1027, 1088, 1088, 1089, 1089, 1148, 1148, 1149, 1149, 1151, 1151, 1163, 1163, 3551, 3551, 3552, 3552, 3721, 3721, 3721, 3721, 3732, 3732, 3733, 3733], "q = (1/2, 1/2, 1/2)": [76, 76, 76, 76, 81, 81, 81, 81, 88, 88, 88, 88, 102, 102, 102, 102, 116, 116, 116, 116, 128, 128, 128, 128, 141, 141, 141, 141, 146, 146, 146, 146, 156, 156, 156, 156, 180, 180, 180, 180, 199, 199, 199, 199, 209, 209, 209, 209, 272, 272, 272, 272, 310, 310, 310, 310, 329, 329, 329, 329, 362, 362, 362, 362, 379, 379, 379, 379, 417, 417, 417, 417, 438, 438, 438, 438, 448, 448, 448, 448, 463, 463, 463, 463, 493, 493, 493, 493, 511, 511, 511, 511, 595, 595, 595, 595, 611, 611, 611, 611, 614, 614, 614, 614, 644, 644, 644, 644, 781, 781, 781, 781, 807, 807, 807, 807, 874, 874, 874, 874, 888, 888, 888, 888, 965, 965, 965, 965, 1027, 1027, 1027, 1027, 1089, 1089, 1089, 1089, 1147, 1147, 1147, 1147, 1158, 1158, 1158, 1158, 3552, 3552, 3552, 3552, 3721, 3721, 3721, 3721, 3732, 3732, 3732, 3732]}, "dispersion_cm-1": {"(ζ, 0, 0)": {"ζ = 0": [0, 0, 0, 29, 50, 54, 71, 73, 82, 89, 90, 90, 93, 95, 99, 106, 109, "…", 3721, 3736, 3736, 3737, 3737], "ζ = 1/4*": [16, 18, 31, 32, 48, 49, 65, 76, 81, 81, 89, 92, 93, 95, 97, "…", 3721, 3736, 3736, 3737, 3737], "ζ = 1/2": [28, 28, 34, 34, 55, 55, 59, 59, 78, 78, 91, 91, 96, 96, 99, 99, 116, 116, 120, 120, 123, 123, 132, 132, 134, 134, 143, 143, 144, 144, "…", 3561, 3561, 3720, 3720, 3721, 3721, 3736, 3736, 3737, 3737]}, "(0, ζ, 0)": {"ζ = 0": [0, 0, 0, 29, 50, 53, 72, 73, 82, 89, 90, 90, 93, 95, 99, 106, 109, "…", 3721, 3732, 3736, 3736, 3737], "ζ = 1/4*": [37, 41, 41, 57, 70, 73, 74, 76, 80, 82, 85, 93, 97, 101, 102, "…", 3721, 3732, 3734, 3735, 3735], "ζ = 1/2": [55, 55, 68, 68, 73, 73, 75, 75, 81, 81, 86, 86, 99, 99, 102, 102, 117, 117, 119, 119, 121, 121, 131, 131, 136, 136, 140, 140, 150, 150, "…", 3551, 3551, 3721, 3721, 3722, 3722, 3733, 3733, 3734, 3734]}, "(0, 0, ζ)": {"ζ = 0": [0, 0, 0, 29, 50, 53, 71, 73, 82, 89, 90, 93, 94, 95, 99, 106, 109, "…", 3721, 3732, 3736, 3736, 3737], "ζ = 1/4*": [38, 39, 43, 44, 65, 65, 71, 72, 77, 77, 83, 87, 88, 98, 104, "…", 3721, 3721, 3732, 3734, 3735, 3735], "ζ = 1/2": [50, 50, 60, 60, 62, 62, 73, 73, 75, 75, 83, 83, 94, 94, 110, 110, 113, 113, 119, 119, 128, 128, 133, 133, 135, 135, 143, 143, 145, 145, "…", 3557, 3557, 3720, 3720, 3721, 3721, 3733, 3733, 3734, 3734]}}, "density_of_states": {"bin_width_cm-1": 200, "percent_of_modes": [27, 17, 18, 10, 10, 10, 0, 0, 0, 0, 0, 0, 0, 0, 0, 0, 0, 3, 5]}, "mean_frequency_cm-1": 724, "mean_frequency_by_element_cm-1": {"Tb": 136, "Cu": 203, "H": 1687, "S": 687, "O": 474}, "debye_temperature_of_the_mean_frequency_K": 1388, "widest_gap_cm-1": 2331, "branch_groups": [{"branches": 52, "range_cm-1": [0, 288], "kinetic_energy_percent": {"O": 52, "Tb": 22, "Cu": 18}}, {"branches": 16, "range_cm-1": [304, 393], "kinetic_energy_percent": {"O": 87}}, {"branches": 24, "range_cm-1": [403, 514], "kinetic_energy_percent": {"O": 88}}, {"branches": 16, "range_cm-1": [594, 653], "kinetic_energy_percent": {"O": 59, "H": 22, "S": 19}}, {"branches": 8, "range_cm-1": [775, 814], "kinetic_energy_percent": {"H": 92}}, {"branches": 8, "range_cm-1": [862, 920], "kinetic_energy_percent": {"H": 89}}, {"branches": 4, "range_cm-1": [948, 966], "kinetic_energy_percent": {"H": 92}}, {"branches": 4, "range_cm-1": [1024, 1030], "kinetic_energy_percent": {"O": 99}}, {"branches": 12, "range_cm-1": [1087, 1216], "kinetic_energy_percent": {"O": 55, "S": 42}}, {"branches": 4, "range_cm-1": [3547, 3564], "kinetic_energy_percent": {"H": 94}}, {"branches": 4, "range_cm-1": [3720, 3722], "kinetic_energy_percent": {"H": 94}}, {"branches": 4, "range_cm-1": [3732, 3737], "kinetic_energy_percent": {"H": 94}}], "zero_point_energy_meV_per_atom": 134.6, "vibrational_free_energy_meV_per_atom": {"50 K": 134, "100 K": 133, "200 K": 125, "298 K": 111, "600 K": 39, "1000 K": -103}, "vibrational_entropy_J_per_K_mol_atoms": {"50 K": 1.4, "100 K": 4.7, "200 K": 10.9, "298 K": 16.2, "600 K": 28.7, "1000 K": 39.4}, "isochoric_heat_capacity_J_per_K_mol_atoms": {"50 K": 2.9, "100 K": 6.5, "200 K": 11.7, "298 K": 15.1, "600 K": 20.0, "1000 K": 22.1}, "isochoric_specific_heat_at_298_K_J_per_g_K": 0.531, "mean_on_site_force_constant_N_per_m": {"Tb": 236, "Cu": 233, "H": 277, "S": 1229, "O": 377}, "rms_displacement_along_one_axis_at_298_K_Å": {"Tb": 0.074, "Cu": 0.097, "H": 0.16, "S": 0.083, "O": 0.118}, "rms_displacement_along_one_axis_at_0_K_Å": {"Tb": 0.032, "Cu": 0.045, "H": 0.135, "S": 0.042, "O": 0.064}, "rms_displacement_by_axis_at_298_K_Å": {"Tb": {"a": 0.08, "b": 0.07, "c": 0.071}, "Cu": {"a": 0.118, "b": 0.094, "c": 0.074}, "H": {"a": 0.136, "b": 0.171, "c": 0.171}, "S": {"a": 0.074, "b": 0.084, "c": 0.09}, "O": {"a": 0.118, "b": 0.123, "c": 0.112}}}, "ground_state": {"method": "r²SCAN", "program": "our DFT code", "energy_above_hull_meV_per_atom": 2, "magnetic_order_without_4f_moments": "ferromagnetic", "kind_of_order_is_decided_in_this_method": false}, "notes_on_the_results": {"notes": ["The optical frequencies at Γ are without the shift of the longitudinal modes, which takes none above the highest.", "The zone's boundary is listed only where a wave doubles the cell. The softest mode there has 39% of its kinetic energy on Tb, 34% on O and 19% on Cu, and moves the atoms mostly along b. O moves furthest.", "The forces are those of its calculated ferromagnetic order at 0 K.", "The remaining notes are on the crystal's structure and ground state.", "The magnetic order is undecided, since the lowest states are too close to rank with confidence.", "Without a U, the gap in r²SCAN of a compound with moments on an open d shell can be several times too narrow."]}, "run_times": {"this_property": ["Our DFT code, r²SCAN single point, 199 runs (spin-polarised): from 74 s (52 atoms, 64 k-points) to 6.8 min (104 atoms, 32 k-points) on 16 vCPUs, summing to 12 h.", "Our DFT code, PBEsol+U single point, 2 runs (52 atoms, 18 k-points, spin-polarised): 39 s to 2.5 min each on 4 vCPUs.", "Our DFT code, PBEsol+U single point (52 atoms, 72 k-points, spin-polarised): 78 s on 16 vCPUs (Intel Xeon).", "Our DFT code, PBEsol+U search for the lowest filling of the orbitals (52 atoms, 9 k-points, spin-polarised, light settings): 2.4 min on 4 vCPUs (Intel Xeon).", "Our DFT code, PBEsol+U relaxation (52 atoms, 18 k-points, spin-polarised, 9 steps): 6.0 min on 16 vCPUs (Intel Xeon).", "Our DFT code, PBEsol+U single point with band energies, 3 runs (52 atoms, 72 k-points, spin-polarised): from 80 s (bands at 49 k-points) to 2.6 min (bands at 16 k-points) on 16 vCPUs, summing to 6.2 min.", "Our DFT code, PBEsol+U DFPT permittivity and Born charges with their ground state (52 atoms, 36 k-points, 144-point k-mesh for the field's response in a reduced basis, spin-polarised): 11 min on 32 vCPUs (Intel Xeon).", "phonopy, phonon spectrum and thermal properties from given force constants (52 atoms): 32 s on 4 vCPUs (Intel Xeon).", "phonopy, phonon density of states from given force constants (52 atoms): 6 s on 4 vCPUs (Intel Xeon).", "phonopy, phonon dispersion from given force constants (52 atoms): 4 s on 4 vCPUs (Intel Xeon).", "Together these used 203 vCPU-hours."]}}